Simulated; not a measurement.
{"title": "A matched pair for the selective deposition of Mo: Mo(NtBu)₂(NMe₂)₂, with pyridine as the inhibitor, on Mo(110) and on Si₃N₄", "precursor": "Mo(NtBu)₂(NMe₂)₂ [bis(tert-butylimido)bis(dimethylamido)molybdenum]", "inhibitor": "pyridine", "co-reactant": "H₂ [hydrogen]", "series": ["Selective deposition: each precursor, after pyridine, on two surfaces. The first is bare Mo(110), and the second is amorphous Si₃N₄ with 4.3 NH₂ and 4.3 NH per nm²", "Selective deposition: Mo(NtBu)₂(NMe₂)₂ [bis(tert-butylimido)bis(dimethylamido)molybdenum], after each inhibitor, on two surfaces. The first is bare Mo(110), and the second is amorphous Si₃N₄ with 4.3 NH₂ and 4.3 NH per nm²"], "method": "Plane-wave PAW DFT, on periodic slabs. Learned potentials quenched any glass and proposed the poses and paths, and r²SCAN+rVV10 refined the lowest, so it gives the structures, bond lengths and charges. The other functionals' energies are single points on those structures, with hybrids only where the slab has a gap. A lower pose or path may exist, and only a few sorts of first reaction were searched. On a layer those were up to three sorts at what is left of the surface, and one attack on the inhibitor.", "known_errors": "Such calculations failed our test of whether they predict a measured selectivity. A kinetic rule, which we fixed beforehand, turned their energies into a call of growth on one surface, on the other, or with no selectivity. It was right for 22 of 50 published cases (44%), where always saying “no selectivity” is right for 25. Of the 25 selective cases it got 6 and had 3 backwards, and it called 9 of the other 25 selective. Where all the functionals agreed it was right for 19 of 38. On 24 further cases it got 11, as does that same guess. This tests the slabs, the energies and that rule together, and says nothing of any one energy's accuracy. The simpler comparisons of rates that are given here weren't tested themselves, and neither they nor the methods' agreement should be read as a forecast of whether or where a film grows. Each surface is one small, ideal patch, which is taken to stay as it is. A rate is that of the most reactive site that was found, however scarce, so a face with few such sites can seem as reactive as one with many. Steps, grain boundaries, dirt, later reactions, the precursor's decomposition in the gas and the growth of nuclei are left out, so a ratio of first steps' rates isn't a film's selectivity. This method's transition states missed our check against measurements: r²SCAN+rVV10 put 18 of 19, mostly of small molecules on silicon and metals, lower against the gas than experiments do, and was off by 0.38 eV on average (76% of their mean size, or 3.7 decades in a rate at 250 °C), and rev-vdW-DF2 by 0.30 eV (59%). A second check judged r²SCAN+rVV10's mean errors by pass marks that we fixed beforehand. Its measurements are mostly of small molecules, and its desorptions mostly of weakly bound ones, near 200 K. The 55 free-energy barriers to desorption from metals were 22% off, mostly too high, which passes, but is no better than guessing one value for all (rev-vdW-DF2 was 30% off, mostly too low, and misses). Without Au and Ag r²SCAN+rVV10's error is 32%, which would miss. The 31 on bare oxides and graphite were 18% off, which passes (rev-vdW-DF2 was 29% off, and misses). The 20 prefactors of desorption were 1.5 decades off, mostly too high, which only just passes, but is no better than guessing one value for all. The 16 free-energy barriers to a first reaction on metals were 26% off, mostly too low, which misses (rev-vdW-DF2 was 26% off, mostly too low, and misses). The 14 free-energy barriers to a layer's decomposition on metals were 51% off, mostly too high, which misses, and is no better than guessing one value for all (rev-vdW-DF2 was 50% off, and misses). The worst was four times too high, in a perfect layer that left its fragments no free site, and 3 more layers gave no value. The 10 chances that a precursor reacts at a collision were 4.2 decades off, too high in 8, which misses, and is no better than guessing one value for all (rev-vdW-DF2 was 4.0 decades off, too high in 8, and misses). About half of those references are our estimates from the dose that saturates a face, whereas the calculation is for its best site. The 12 chances that H₂ or CH₄ reacts at a collision with a metal were 1.6 decades off, too high in 12, which passes (rev-vdW-DF2 was 1.0 decades off, too high in 10, and passes). The 43 full layers' densities were 27% off, which misses. On metals the outcome was right for 42 of 43 molecules that react on heating, and 18 of 27 that leave whole, which misses. Another 5 of its slowest cases hadn't ended. No rate was checked for a precursor of Mo, Ru or Hf, on a native oxide, or for any precursor on a layer. The Si₃N₄ slab isn't in its lowest form. The values here count from the slab as it was prepared, unless they say otherwise.", "definitions": "Energies are electronic ones, in eV, with no zero-point term. A binding energy, a top and a reaction energy count from the surface and the molecule apart, and are negative where they lie lower. A reaction's top is its highest saddle, or what stands in for one, and its products may lie higher still. Its barrier is that top above the whole molecule's bound state, as it's given. No barrier was searched between that state and the gas or a path's start, so the desorption barrier is taken as the binding's size. A reaction's values are those of the site where its path was followed, and its product may lie lower at another. A table of the fastest reaction's rates takes each method's own fastest at each temperature. But on a layer each reaction's way in from the gas was followed too, and gives the top where it's the harder step. A layer's loss counts from the intact layer, with any co-reactant apart. It's that of one of the better-held molecules, so a weaker one may go sooner, and the last ones later. A method that has no value for it is given r²SCAN+rVV10's in the fates. Those and the uptakes are a freshly dosed layer's, before any co-reactant. A star marks what is bound to the surface, and ·H a molecule or ligand that has taken up a hydrogen.", "rates": {"about": "Rates are by transition-state theory, from each named method's energies on r²SCAN+rVV10's structures, with a value for each temperature. The spread is the range of the methods' logarithms. rev-vdW-DF2 and optB88-vdW are close kin, so their agreement shows little. Gases are ideal, with their translation, rigid rotation, symmetry number and spin. Calculated vibrations are r²SCAN+rVV10's harmonic ones, of the whole molecule and of the surface's light atoms that it engages. A small imaginary one counts as real, and any under 50 cm⁻¹ is raised to that. Estimated vibrations come from a rule of ours, which turns a gas's rigid motions into soft vibrations and is fitted to calculated ones, so their prefactors are only typical ones. On 919 calculated states, most of them outside that fit, it misses the free energy's thermal part by 12% on average (about 13-fold in a rate at 280 °C), and by far more with bulky ligands, so it's shifted to match a like calculated state where there is one. For a bulky precursor that is bonded or reacting on an insulator's layer, that shift instead comes from fits of ours to how tightly its structure is held, made on about 4,000 calculated states. With each face left out in turn, they miss those states' thermal part by 5% on average (about threefold in a rate at 250 °C). They're less sure in the most crowded states, and at a top that is no saddle. On a conductor's layer the same fits are used, and are less sure, since they were made on insulators. They're corrected there by half of their mean miss on the clean face, for that precursor or else for others. Every site is taken to cover 0.2 nm², to match the calculated one, to ignore its neighbours and to trap each molecule that strikes it while it's empty. Desorption follows from that by detailed balance. “At once” marks a constant over kT/h, about 10¹³ s⁻¹, where this theory fails and no spread is given. A reaction's rate is how fast an unreacted site is converted for good, if that were its only reaction. A product can fall back until its by-product leaves, or until a further step uses it up, which is assumed to take a second. Only the time that a site spends unreacted is counted, so a rate can exceed that step's. A layer's group that leaves as a molecule counts as lost only once it's in the gas. An H atom that splits off an arriving molecule on a metal is assumed not to return. The rate includes the wait for a molecule, so it can't exceed the collisions, and methods that all reach that limit may still differ on the barrier. Tunnelling, other conformers and a weakly bound molecule's free gliding are left out, so the spread isn't the whole error. These are single steps on an ideal face, and not rates of growth.", "celsius": [150, 250, 350], "pressures_Pa": {"precursor": 10, "inhibitor": 100, "co-reactant": 100}}, "surfaces": {"Mo(110)": {"is": "bare Mo(110)", "work_function_eV": {"r²SCAN+rVV10": 4.75}}, "Si₃N₄": {"is": "amorphous Si₃N₄ with 4.3 NH₂ and 4.3 NH per nm²", "note": "This is one patch of 1.2 nm² of one glass, whose sites differ from each other and from other patches'. Its top has tetrahedra that share an edge, which may be unusually reactive.", "slab's_band_edges_from_the_vacuum_eV": {"r²SCAN+rVV10": {"highest_filled": -4.53, "lowest_empty": -0.76}, "HSE06-D3(BJ)": {"highest_filled": -5.15, "lowest_empty": -0.75}}}}, "precursor_on_the_clean_surfaces": {"Mo(110)": {"cell": "1.54 nm², 88 atoms before the gas, 3×3 k-points and 510 eV", "whole_molecule": {"held_by": "4 bonds between its N and the face's Mo and 4 bonds between its Mo and the face's Mo", "shortest_distances_Å": {"its N to the face's Mo": 1.97, "its Mo to the face's Mo": 2.65}, "its_most_stretched_bond": "Mo–N, by 18%", "bader_charge_of_the_bound_molecule_e": -1.7, "binding_energy_eV": {"r²SCAN+rVV10": -5.3, "rev-vdW-DF2": -4.66, "optB88-vdW": -4.65, "spread": "0.65 eV (12%)"}, "vibrations": "calculated", "desorption": {"log10_prefactor_per_second_at_250_C": 24.0, "log10_rate_constant_per_second": {"r²SCAN+rVV10": [-39.7, -27.5, -19.2], "rev-vdW-DF2": [-32.1, -21.3, -14.1], "optB88-vdW": [-31.9, -21.2, -14.0], "spread": [7.8, 6.3, 5.2]}}}, "fastest_reaction_by_r²SCAN+rVV10_at_250_C": {"equation": "Mo(NtBu)₂(NMe₂)₂ → Mo(NtBu)(NMe₂)₂* + NtBu*", "sort": "scission of its Mo–NtBu bond", "lengths_at_its_top_Å": {"Mo–N, parting": 3.67}, "bader_charge_of_the_gas's_atoms_at_its_end_e": -1.91, "reaction_energy_eV": {"r²SCAN+rVV10": -6.19, "rev-vdW-DF2": -5.48, "optB88-vdW": -5.5, "spread": "0.71 eV (11%)"}, "vibrations": "calculated", "log10_prefactor_per_second_at_250_C": 13.8}, "other_reactions": [{"equation": "Mo(NtBu)₂(NMe₂)₂ → Mo(NtBu)₂(NMe₂)* + NMe₂*", "doubts": ["Some of these results are doubtful; see the notes after them."], "r²SCAN+rVV10": {"reaction_energy_eV": -5.79}, "notes_on_the_results": {"doubts": ["Its reaction energy is that of a lower form of the product, to which no way was calculated."]}}, {"equation": "Mo(NtBu)₂(NMe₂)₂ → C₁₂H₂₉MoN₄* + H*, by C–H scission", "doubts": ["Some of these results are doubtful; see the notes after them."], "r²SCAN+rVV10": {"reaction_energy_eV": -6.25}, "notes_on_the_results": {"doubts": ["Another proposed path, which might be lower, came to nothing in DFT.", "Its reaction energy is that of a lower form of the product, to which no way was calculated."]}}]}, "Si₃N₄": {"cell": "2.33 nm², 210 atoms before the gas, 1×1 k-points and 510 eV", "whole_molecule": {"held_by": "no bond or hydrogen bond, going by distances", "shortest_distances_Å": {"its Mo to the face's H": 3.03}, "bader_charge_of_the_bound_molecule_e": -0.01, "binding_energy_eV": {"r²SCAN+rVV10": -1.11, "rev-vdW-DF2": -0.93, "optB88-vdW": -1.3, "HSE06-D3(BJ)": -1.22, "ωB97M-V": -1.21, "spread": "0.37 eV (33%)"}, "vibrations": "calculated", "desorption": {"log10_prefactor_per_second_at_250_C": 19.0, "log10_rate_constant_per_second": {"r²SCAN+rVV10": [7.0, 9.3, 10.9], "rev-vdW-DF2": [9.2, 11.1, 12.3], "optB88-vdW": [4.8, 7.5, 9.3], "HSE06-D3(BJ)": [5.7, 8.3, 10.0], "ωB97M-V": [5.8, 8.4, 10.0], "spread": [4.4, 3.6, 3.0]}}}, "fastest_reaction_by_r²SCAN+rVV10_at_250_C": {"equation": "N–H* + Mo(NtBu)₂(NMe₂)₂ → N–Mo(NtBu)₂(NMe₂)* + HNMe₂", "sort": "exchange of its NMe₂ with the face's N–H", "lengths_at_its_top_Å": {"N–H, parting": 1.27, "H–N, forming": 1.35, "Mo–N, forming": 2.37}, "reaction_energy_with_the_by_product_in_the_gas_eV": {"r²SCAN+rVV10": -0.75, "rev-vdW-DF2": -0.62, "optB88-vdW": -0.9, "HSE06-D3(BJ)": -1.0, "ωB97M-V": -0.89, "spread": "0.38 eV (51%)"}, "desorption_barrier_of_the_by_product_eV": "The products lie under 0.1 eV higher apart than where the path ended, which may be a strained state.", "vibrations": "calculated", "log10_prefactor_per_second_at_250_C": 10.0}, "other_reactions": [{"equation": "Mo(NtBu)₂(NMe₂)₂ → MoC₁₂H₃₀N₄*, with new covalent bonds, with further changes of bonds", "doubts": ["Some of these results are doubtful; see the notes after them."], "r²SCAN+rVV10": {"reaction_energy_eV": -1.83}, "notes_on_the_results": {"doubts": ["Bonds other than its own changed too, and the energies include that.", "Its reaction energy is that of a lower form of the product, to which no way was calculated."]}}, {"equation": "N–H* + Mo(NtBu)₂(NMe₂)₂ → N–Mo(NtBu)(NHtBu)(NMe₂)₂*", "r²SCAN+rVV10": {"reaction_energy_eV": -0.72}, "notes_on_the_results": {"doubts": ["At 250 °C its product mostly falls back.", "A path with a saddle 0.32 eV lower was passed over, for its poorer product or its other stages."]}}]}}, "inhibitor_on_the_clean_surfaces": {"Mo(110)": {"cell": "1.12 nm², 64 atoms before the gas, 3×3 k-points and 510 eV", "whole_molecule": {"held_by": "1 bond between its N and the face's Mo and 9 bonds between its C and the face's Mo", "shortest_distances_Å": {"its N to the face's Mo": 2.08, "its C to the face's Mo": 2.2}, "its_most_stretched_bond": "C–N, by 6%", "bader_charge_of_the_bound_molecule_e": -1.15, "binding_energy_eV": {"r²SCAN+rVV10": -3.17, "rev-vdW-DF2": -2.86, "optB88-vdW": -2.65, "spread": "0.52 eV (16%)"}, "vibrations": "calculated", "desorption": {"log10_prefactor_per_second_at_250_C": 18.3, "log10_rate_constant_per_second": {"r²SCAN+rVV10": [-19.7, -12.4, -7.5], "rev-vdW-DF2": [-16.0, -9.4, -5.0], "optB88-vdW": [-13.6, -7.4, -3.3], "spread": [6.1, 5.0, 4.2]}}}, "fastest_reaction_by_r²SCAN+rVV10_at_250_C": {"equation": "pyridine → C₅H₄N* + H*, by C–H scission", "doubts": ["Some of these results are doubtful; see the notes after them."], "sort": "scission of one of its C–H bonds", "lengths_at_its_top_Å": {"C–H, parting": 1.66}, "bader_charge_of_the_gas's_atoms_at_its_end_e": -1.78, "reaction_energy_eV": {"r²SCAN+rVV10": -3.29, "rev-vdW-DF2": -2.95, "optB88-vdW": -2.74, "spread": "0.55 eV (17%)"}, "vibrations": "calculated", "log10_prefactor_per_second_at_250_C": 13.4, "notes_on_the_results": {"doubts": ["By r²SCAN+rVV10 at 250 °C its H could return within a second, so its rate holds only if that H is carried off."]}}}, "Si₃N₄": {"cell": "1.16 nm², 105 atoms before the gas, 1×1 k-points and 510 eV", "whole_molecule": {"held_by": "1 bond between its N and the face's Si", "shortest_distances_Å": {"its N to the face's Si": 2.22}, "bader_charge_of_the_bound_molecule_e": 0.0, "binding_energy_eV": {"r²SCAN+rVV10": -0.68, "rev-vdW-DF2": -0.63, "optB88-vdW": -0.75, "HSE06-D3(BJ)": -0.72, "ωB97M-V": -0.72, "spread": "0.12 eV (18%)"}, "vibrations": "calculated", "desorption": {"log10_prefactor_per_second_at_250_C": 17.0, "log10_rate_constant_per_second": {"r²SCAN+rVV10": [10.3, 11.6, 12.4], "rev-vdW-DF2": [10.9, 12.1, 12.9], "optB88-vdW": [9.5, 10.9, 11.9], "HSE06-D3(BJ)": [9.8, 11.2, 12.1], "ωB97M-V": [9.8, 11.2, 12.1], "spread": [1.4, 1.2, 1.0]}}}, "reactions": "None was found, of the sorts that are searched."}}, "inhibitor_layers": {"Mo(110)": {"form": "a layer of C₅H₄N from pyridine, held by N–Mo and C–Mo bonds (pyridine → C₅H₄N* + ½ H₂)", "molecules_in_the_cell": 7, "molecules_per_nm2": 4.6, "height_Å": 5.1, "bonds_to_the_face": {"C–Mo": {"for_each_molecule": 2.7, "mean_Å": 2.32}, "N–Mo": {"for_each_molecule": 2.3, "mean_Å": 2.28}}, "share_of_the_face_hidden_from_above": 0.93, "widest_opening_from_above_Å": 1.1, "widest_opening_with_one_missing_Å": 1.5, "energy_of_adding_the_first_eV": {"r²SCAN+rVV10": -2.46, "rev-vdW-DF2": -2.28, "optB88-vdW": -2.1, "spread": "0.36 eV (15%)"}, "loss_by_H₂": {"equation": "C₅H₄N* + H₂ → pyridine + H*", "doubts": ["Some of these results are doubtful; see the notes after them."], "reaction_energy_with_the_by_product_in_the_gas_eV": {"r²SCAN+rVV10": 0.96, "rev-vdW-DF2": 0.82, "optB88-vdW": 0.85, "spread": "0.14 eV (15%)"}, "vibrations": "calculated", "log10_rate_per_molecule_per_second": {"r²SCAN+rVV10": [-11.6, -5.9, -2.1], "rev-vdW-DF2": [-7.7, -2.7, 0.4], "optB88-vdW": [-7.2, -2.4]}, "notes_on_the_results": {"doubts": ["Its path passes through a minimum at -1.45 eV in r²SCAN+rVV10, and its rate includes the wait there, with another state's vibrations standing in for that minimum's.", "Its saddle is DFT's version of a proposed path's top, and wasn't joined to the reactants and the product, so a higher one may lie on the way.", "The saddle relaxes back to a split H₂, whose energy is known only in r²SCAN+rVV10. The other methods' rates shift that by their median difference in 35 like losses on this face.", "The layer is crowded, in that its weakest molecule gains 1.4 eV less than a lone one in r²SCAN+rVV10. Any one molecule's loss can relieve that, so a fast loss may only thin the layer."]}}}, "Si₃N₄": {"no_layer": "No layer was built, since by r²SCAN+rVV10 the whole molecule leaves within a second even at 100 °C, and no reaction that was found would leave a lasting product within an hour at 1 kPa and up to 400 °C."}}, "precursor_on_a_full_layer": {"Mo(110)": {"cell": "1.54 nm², with 158 atoms in the slab and its layer, 2×2 k-points and a cutoff of 510 eV", "not_searched": ["The clean face's reaction Mo(NtBu)₂(NMe₂)₂ → C₁₂H₂₉MoN₄* + H*, by C–H scission wasn't searched here."], "whole_molecule": {"held_by": "no bond or hydrogen bond, going by distances", "shortest_distances_Å": {"its H to an inhibitor's H": 2.24}, "height_of_its_Mo_above_the_undisturbed_layer's_highest_heavy_atom_Å": 3.8, "bader_charge_of_the_bound_molecule_e": 0.0, "binding_energy_eV": {"r²SCAN+rVV10": -0.79, "rev-vdW-DF2": -0.65, "optB88-vdW": -0.98, "spread": "0.33 eV (42%)"}, "vibrations": "estimated", "desorption": {"log10_rate_constant_per_second": {"r²SCAN+rVV10": [11.7, "at once", "at once"], "rev-vdW-DF2": ["at once", "at once", "at once"], "optB88-vdW": [9.3, 11.3, 12.7]}}}}}, "precursor_on_a_layer_with_one_molecule_missing": {"Mo(110)": {"cell": "1.54 nm², with 148 atoms in the slab and its layer, 2×2 k-points and a cutoff of 510 eV", "not_searched": ["The clean face's reaction Mo(NtBu)₂(NMe₂)₂ → C₁₂H₂₉MoN₄* + H*, by C–H scission wasn't searched here."], "whole_molecule": {"held_by": "no bond or hydrogen bond, going by distances", "shortest_distances_Å": {"its H to an inhibitor's H": 2.25}, "height_of_its_Mo_above_the_undisturbed_layer's_highest_heavy_atom_Å": 4.1, "bader_charge_of_the_bound_molecule_e": 0.01, "binding_energy_eV": {"r²SCAN+rVV10": -0.86, "rev-vdW-DF2": -0.79, "optB88-vdW": -1.15, "spread": "0.36 eV (42%)"}, "vibrations": "estimated", "desorption": {"log10_prefactor_per_second_at_250_C": 19.7, "log10_rate_constant_per_second": {"r²SCAN+rVV10": [10.7, 12.5, "at once"], "rev-vdW-DF2": [11.6, "at once", "at once"], "optB88-vdW": [7.3, 9.7, 11.3], "spread": [4.3, null, null]}}}}}, "comparison": {"about": "These are calculated steps on ideal slabs, and no forecast of whether or where a film grows, even where the methods agree. A rule that we built on such steps called 22 of 50 published cases of selective deposition rightly (44%), where always saying “no selectivity” gets 25. What follows comes from the same states as the rates above. The precursor's uptake is how often an empty site gains it for at least a second. Where the bound molecule stays that long, every collision is assumed to count, less any that a calculated saddle before that state turns back. Otherwise it's the collisions times the chance of its likeliest reaction that leaves its central atom there. It has a range where a product can fall back or carry that atom off, or where the whole molecule, if it ignored its neighbours, would fill most sites but leaves within a second, as the further step that uses that state up takes a second or no time. Where r²SCAN+rVV10 has a by-product leave within that second, its calculated exit is the further step, and gives no range. By our own criterion the inhibitor stays where a lone molecule takes the layer's form within 100 s at 100 Pa, and then can't return to the gas within a second. A form that loses an H to a metal, or an acidic one to a bare metallic nitride's N or a metal's adsorbed O (whose hop to the metal is assumed), stays instead unless it's over 0.2 eV uphill in free energy, with that H adsorbed or gone as H₂ at 0.1 Pa, and always where we lack the H's energy. The layer is then taken to be complete, unless heat removes one of its molecules, or takes one over the top of a scission on a metal (other than a β hydrogen's), within a second, which may only thin it, and the precursor then has no rate. Nor has it where a form that wouldn't last crosses such a top, or loses one of two fragments other than H, sooner than it returns to the gas. Otherwise, where no form stays the surface is taken to be clean, though a few molecules may still break there, and where only another form does, whose layer wasn't calculated, the precursor has no rate. A layer is full by our own cut-off on what a further molecule gains, and a missing molecule's site is as it was before the inhibitor came. Further bonds, cross-links and reactions of a molecule's leftover ligands are left out, and only a few sorts of loss were searched. A form that has given off a by-product is assumed not to return, though on a hydroxylated oxide it might, by taking a neighbouring OH's proton.", "the_inhibitor's_fate": {"Mo(110)": {"note": "These leave out its decomposition, which has no calculated rate.", "r²SCAN+rVV10": ["stays unless it decomposes", "stays unless it decomposes", "stays unless it decomposes"], "rev-vdW-DF2": ["stays unless it decomposes", "stays unless it decomposes", "stays unless it decomposes"], "optB88-vdW": ["stays unless it decomposes", "stays unless it decomposes", "stays unless it decomposes"]}, "Si₃N₄": {"r²SCAN+rVV10": ["doesn't stay", "doesn't stay", "doesn't stay"], "rev-vdW-DF2": ["doesn't stay", "doesn't stay", "doesn't stay"], "optB88-vdW": ["doesn't stay", "doesn't stay", "doesn't stay"], "HSE06-D3(BJ)": ["doesn't stay", "doesn't stay", "doesn't stay"], "ωB97M-V": ["doesn't stay", "doesn't stay", "doesn't stay"]}}, "log10_of_the_precursor's_uptake_on_Mo(110)_over_that_on_Si₃N₄": {"without the inhibitor": {"r²SCAN+rVV10": [4.6, 5.5, 6.0], "rev-vdW-DF2": [6.9, 7.3, 7.6], "optB88-vdW": [2.8, 4.0, 4.8], "spread": [4.1, 3.3, 2.8]}}, "at_250_C": {"the inhibitor": "By r²SCAN+rVV10, on Mo(110) the inhibitor stays unless it decomposes, and on Si₃N₄ it doesn't stay. On Mo(110) no rate is given for the layer's loss by heat. The film's own surface is like Mo(110), so in this model further doses of the inhibitor would fare on the film as they do there.", "without the inhibitor": "By r²SCAN+rVV10, on Mo(110) the precursor binds by 5.3 eV and stays, and is assumed to be taken up at every collision, which is an upper limit, as any barrier on its way in is left out. On Si₃N₄ the precursor is taken up by reacting (N–H* + Mo(NtBu)₂(NMe₂)₂ → N–Mo(NtBu)₂(NMe₂)* + HNMe₂), at about 10^-1 s⁻¹. Its calculated uptake is at least tenfold faster on Mo(110) by all 3 methods. It's over 1 s⁻¹ on both by optB88-vdW."}}}